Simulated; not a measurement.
{"formula": "Sr3GaGe3", "space_group": "C2/m", "property": "relaxed structure and formation energy", "method": {"name": "r²SCAN", "program": "dft", "known_error": "On alloys and other crystals with few anions or none in our tests, it missed measured formation enthalpies by 0.05 eV per atom and volumes by 1.5% on average. Its competing phases and elements may have used any of our builds. Put on one zero, their energies agreed within 0.13 meV per atom in nine of ten, but about one magnetic run in fifty ended in another state."}, "notes": ["A learned potential took the relaxation's first steps, and DFT finished it. No distortion of lower symmetry was looked for, except any that an order of spins or orbitals brings, so the crystal may be unstable against one.", "The hull is built from a list of measured and predicted phases of these elements, in the same method. Most of those were relaxed by a learned potential and then loosely by DFT, which in a few left the potential's cell as it was.", "The states at the Fermi level are averaged over about 0.1 eV.", "A label such as Sr1 counts that element's sites, in the structure's order.", "The formation energy is relative to fcc Sr (ferromagnetic in r²SCAN, unlike the real metal; the moments lower that metal by about 8 meV per Sr atom), α-Ga and diamond Ge.", "Our list of phases has no other structure of this formula, so none was compared."], "structure": {"cell": {"a": 11.684, "b": 4.677, "c": 14.597, "beta": 109.62}, "sites": [["Sr", "4i", 0.0195, 0, 0.3843], ["Sr", "4i", 0.105, 0, 0.9231], ["Sr", "4i", 0.2311, 0, 0.2281], ["Ga", "4i", 0.2802, 0, 0.6067], ["Ge", "4i", 0.3332, 0, 0.4489], ["Ge", "4i", 0.4007, 0, 0.924], ["Ge", "4i", 0.4749, 0, 0.7719]], "relaxed_in": "r²SCAN", "before_relaxation": {"source": "a calculated one from the Alexandria database", "space_group": "C2/m", "cell": {"a": 11.704, "b": 4.714, "c": 14.701, "beta": 109.72}, "sites": [["Sr", "4i", 0.0196, 0, 0.3824], ["Sr", "4i", 0.1062, 0, 0.9235], ["Sr", "4i", 0.2326, 0, 0.2281], ["Ga", "4i", 0.2785, 0, 0.6072], ["Ge", "4i", 0.3408, 0, 0.4508], ["Ge", "4i", 0.3995, 0, 0.9244], ["Ge", "4i", 0.4754, 0, 0.7728]]}}, "values": {"formation_energy_eV_per_atom": -0.633, "energy_above_hull_meV_per_atom": 52, "cohesive_energy_eV_per_atom": 3.47, "band_gap_eV": 0.0, "states_at_fermi_level_per_eV_per_atom": 0.23, "unenhanced_sommerfeld_coefficient_mJ_per_K2_per_mol_of_atoms": 0.55, "density_g_per_cm3": 4.87, "volume_Å3_per_atom": 26.84, "magnetic_order": "none", "dimensions_of_bonding": 3, "is_polar": false, "nearest_neighbours_Å": {"Ga–Ge": 2.58, "Ge–Ge": 2.62, "Sr–Ge": 3.04, "Sr–Ga": 3.28}, "neighbours": {"Sr1": "4 Ga (2 at 3.28, 1 at 3.55 and 1 at 3.63 Å), 7 Ge at 3.28 to 3.53 Å and 5 Sr at 3.56 to 4.23 Å", "Sr2": "7 Ge at 3.23 to 3.45 Å and 8 Sr at 3.80 to 4.23 Å", "Sr3": "6 Ge at 3.04 to 3.44 Å, 2 Ga at 3.39 Å and 7 Sr at 3.80 to 4.19 Å", "Ga": "4 Ge (1 at 2.58, 2 at 2.68 and 1 at 2.70 Å) and 6 Sr at 3.28 to 3.63 Å", "Ge1": "3 Ga (1 at 2.58 and 2 at 2.68 Å) and 6 Sr at 3.04 to 3.53 Å", "Ge2": "2 Ge at 2.62 and 2.64 Å (105° apart) and 7 Sr at 3.24 to 3.45 Å", "Ge3": "1 Ge at 2.64 Å, 1 Ga at 2.70 Å (Ge–Ge–Ga 110°) and 7 Sr at 3.23 to 3.44 Å"}, "shortest_distances_of_other_pairs_Å": {"Ga–Ga": 3.77}, "lowest_mixture_of_other_formulas": [{"formula": "SrGe", "space_group": "Cmcm", "share_of_atoms": 0.571, "formation_energy_eV_per_atom": -0.721, "structure_is_from": "the Materials Project"}, {"formula": "SrGaGe", "space_group": "P6_3/mmc", "share_of_atoms": 0.429, "formation_energy_eV_per_atom": -0.636, "structure_is_from": "the Materials Project"}], "energy_above_that_mixture_meV_per_atom": 52}, "notes_on_the_results": {"notes": ["The relaxed crystal is itself among the listed phases, one from Alexandria.", "No moments survive from a start with parallel spins.", "It has no gap, as the valence and conduction bands overlap, by at least 0.40 eV."]}, "run_times": {"relaxation_and_ground_state": ["The learned potential PET-MAD, first guess at the structure, which DFT may not use (14 atoms): 11 s on 4 vCPUs (Intel Xeon).", "r²SCAN single point, 4 runs (14 atoms): from 12 s (108 k-points, light settings) to 54 s (108 k-points, spin-polarised, light settings) on 4 vCPUs (Intel Xeon 6975P-C), summing to 2.0 min.", "r²SCAN relaxation (14 atoms, 120 k-points, 8 steps): 73 s on 4 vCPUs (Intel Xeon 6975P-C).", "r²SCAN single point with band energies, 3 runs (14 atoms, 144 k-points): from 20 s (bands at 10 k-points) to 3.0 min (bands at 178 k-points) on 4 vCPUs (Intel Xeon), summing to 3.9 min.", "Together these used 30 vCPU-minutes."]}}